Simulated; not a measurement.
{"formula": "Sr3V2O7", "space_group": "I4/mmm", "property": "electric field gradients and quadrupole couplings", "method": {"name": "r²SCAN+U (U = 1 eV on V)", "program": "dft", "known_error": "In our tests on 74 crystals, none a known magnet or with a U, 83 quadrupole couplings lay typically 10% from the measured ones, but small ones can be far off, and in four salts with nearly degenerate d orbitals Fe's Mössbauer splittings were mostly 1.6 to 3 times too large."}, "notes": ["The gradients are for atoms at rest. Vzz is the tensor's principal value of largest size. A coupling is the size of eQVzz/h, for the isotope's tabulated quadrupole moment Q (Stone, IAEA, INDC(NDS)-0833, 2021). A site's number counts its element's sites in the structure's order.", "The gradients are those of the magnetic state, whose order, uneven filling of the orbitals or slight distortion can give a site a gradient or an asymmetry that the structure's symmetry forbids. Where it makes a site's atoms differ, the largest is given. An NQR line leaves out the hyperfine field of that order, which would split it.", "The remaining notes are on the crystal's structure and ground state.", "The measured crystal that matches it was made under high pressure, and may be only metastable at normal pressure.", "r²SCAN+U can choose the wrong magnetic order, or give one to a crystal that really has none.", "A U can give moments to a compound with one d electron that really has none, as it does the metal SrVO₃, and VO₂, whose ions really pair."], "caution": "The crystal's structure or ground state is in some doubt; see the notes after the results.", "structure": {"cell": {"a": 3.917, "c": 19.708}, "sites": [["Sr", "2a", 0, 0, 0], ["Sr", "4e", 0, 0, 0.1802], ["V", "4e", 0, 0, 0.4025], ["O", "2b", 0, 0, 0.5], ["O", "4e", 0, 0, 0.3083], ["O", "8g", 0, 0.5, 0.0953]], "relaxed_in": "r²SCAN+U (U = 1 eV on V)", "starting_structure": "a measured one from the Crystallography Open Database"}, "values": {"sites": {"Sr1": {"Vzz_1e21_V_per_m2": -0.194, "asymmetry": 0.0, "isotope": "87Sr", "quadrupole_coupling_size_MHz": 1.43, "highest_NQR_line_MHz": 0.238}, "Sr2": {"Vzz_1e21_V_per_m2": -4.66, "asymmetry": 0.0, "isotope": "87Sr", "quadrupole_coupling_size_MHz": 34.4, "highest_NQR_line_MHz": 5.73}, "V": {"Vzz_1e21_V_per_m2": 6.31, "asymmetry": 0.0, "Vzz_axis": "along c (towards a neighbouring O)", "isotope": "51V", "quadrupole_coupling_size_MHz": 7.94, "highest_NQR_line_MHz": 1.7}, "O1": {"Vzz_1e21_V_per_m2": 2.82, "asymmetry": 0.0, "isotope": "17O", "quadrupole_coupling_size_MHz": 1.75, "highest_NQR_line_MHz": 0.524}, "O2": {"Vzz_1e21_V_per_m2": 0.3, "asymmetry": 0.0, "isotope": "17O", "quadrupole_coupling_size_MHz": 0.187, "highest_NQR_line_MHz": 0.056}, "O3": {"Vzz_1e21_V_per_m2": 5.15, "asymmetry": 0.68, "isotope": "17O", "quadrupole_coupling_size_MHz": 3.19, "highest_NQR_line_MHz": 0.889}}}, "ground_state": {"method": "r²SCAN+U", "program": "dft", "energy_above_hull_meV_per_atom": 7, "magnetic_order": "antiferromagnetic", "kind_of_order_is_decided_in_this_method": false}, "notes_on_the_results": {"notes": ["By Löwdin's projections, V's d orbitals hold 3.18 electrons, and dxy + dx²−y² − (dxz + dyz)/2 − dz² is +0.62, with z along the axis of Vzz. These counts move charge from anions to cations, so they compare only between sites with like neighbours, and to about 0.03 electron. A positive imbalance makes Vzz more positive, but uneven p orbitals, which aren't counted, often outweigh it.", "The remaining notes are on the crystal's structure and ground state.", "The magnetic order is undecided, since a last start reached a state below the one that is given, and no other orders were tried there.", "Against the structure on which the magnetic orders were first compared, the lowest one's relaxation strains the crystal by up to 1.9% and shifts atoms by up to 0.07 Å.", "Relaxed from bonds that are long and short in turn from ion to ion, which the starting structure's symmetry forbids, the crystal reaches a state with parallel spins that lies 43 meV per V below the state that is given, with a gap of about 0.6 eV. That shifts atoms by up to 0.07 Å, and the gain includes any tilts or other moves that come with it. So it would distort, and the values are the undistorted crystal's.", "The electrons with a U may settle in several states, and this is the lowest that a search found in this cell."]}, "run_times": {"this_property": ["r²SCAN+U single point with electric field gradients (24 atoms, 189 k-points, spin-polarised): 23 s on 16 vCPUs (AMD EPYC).", "r²SCAN+U single point (24 atoms, 189 k-points, spin-polarised): 59 s on 16 vCPUs (Intel Xeon).", "Together these used 22 vCPU-minutes."]}}